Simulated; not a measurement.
{"formula": "CaMg2Ag2", "space_group": "I4/mmm", "property": "electric field gradients and quadrupole couplings", "method": {"name": "r²SCAN", "program": "dft", "known_error": "In our tests on 74 crystals, 83 quadrupole couplings of various elements lay typically 10% from the measured ones, and within 25% four times in five, though small ones can be far off."}, "notes": ["The gradients are for atoms at rest. Vzz is the tensor's principal value of largest size. A coupling is the size of eQVzz/h, for the isotope's tabulated quadrupole moment Q (Stone, IAEA, INDC(NDS)-0833, 2021)."], "caution": "Some of these results are doubtful; see the notes after them.", "values": {"sites": {"Ca": {"Vzz_1e21_V_per_m2": 1.29, "asymmetry": 0.0, "isotope": "43Ca", "quadrupole_coupling_size_MHz": 1.27, "highest_NQR_line_MHz": 0.273}, "Mg": {"Vzz_1e21_V_per_m2": -0.04, "asymmetry": 0.0, "Vzz_axis": "along c", "isotope": "25Mg", "quadrupole_coupling_size_MHz": 0.201, "highest_NQR_line_MHz": 0.06}, "Ag": {"Vzz_1e21_V_per_m2": -5.87, "asymmetry": 0.0}}}, "structure": {"cell": {"a": 4.307, "c": 12.537}, "sites": [["Ca", "2a", 0, 0, 0], ["Mg", "4d", 0, 0.5, 0.25], ["Ag", "4e", 0, 0, 0.3919]], "relaxed_in": "r²SCAN", "starting_structure": "a calculated one from the Alexandria database"}, "ground_state": {"method": "r²SCAN", "program": "dft", "energy_above_hull_meV_per_atom": 45, "magnetic_order": "none"}, "notes_on_the_results": {"notes": ["At Ca and Ag, a coarser mesh of k-points may change the gradient by up to a quarter, or by 0.04 × 10²¹ V/m² where it is small."]}, "run_times": {"this_property": ["r²SCAN single point with electric field gradients (5 atoms, 4,000 k-points): 6 s on 16 vCPUs (AMD EPYC).", "r²SCAN single point with electric field gradients (5 atoms, 1,728 k-points): 16 s on 4 vCPUs (AMD EPYC).", "Together these used 2.7 vCPU-minutes."]}}